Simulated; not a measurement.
{"subject": "A step of wet etching: the Si–N bond of Si(NH₂)₂F–NHSiH₃, attacked in water by F⁻, with 2 further water molecules", "context": "The cluster is a free molecule that stands for one site of silicon nitride, with no lattice to hold it. The etchant is met in ammonium fluoride and buffered HF. Clusters and etchants are crossed systematically, so this needn't be a workable etch, and one step's rate isn't a film's etch rate.", "cluster_smiles": "N[Si:1](N)(F)[NH:2][SiH3]", "etchant_smiles": "[F-:3]", "numbered_atoms": "1 is the centre, 2 leaves it, and 3 or an atom like it attacks. Protons on N, O, S and halogens are free to move, so the names are of the starting forms.", "total_charge": -1, "method": {"search": "A learned potential (OrbMol-v2), with a correction for the solvent that we fitted to DFT, searched at random for the complexes, intermediates and saddles, with protons passing directly or by way of the other molecules. It kept only paths on which the named etchant breaks the named bond, though a water may bind the centre too, and which leave the cluster's other bonds whole. So an attack by another of the molecules, on another bond or on a capping group may be faster. Most of that search ran on a quicker network that we taught to copy the potential, which then refined the lowest. All structures are closed shells, so no path by way of radicals, or of the solid's own electrons and holes, was searched.", "structures_and_vibrations": "B3LYP-D4 in PySCF, in a C-PCM continuum of water with SMD's radii (but at least 2 Å for metals), then converged the lowest candidates, followed each saddle downhill to both its ends by relaxations in short steps, and gave the vibrations, by differences of its forces. Its basis is def2-SVP on H to F, and def2-TZVP on heavier atoms without the main groups' f functions, with diffuse functions on N, chalcogens and halogens. Every structure, vibration and energy here is from DFT or beyond. ", "energies": "Final energies are single points by PySCF, in the def2-TZVPD basis with density fitting, in SMD's continuum of water at 25 °C, with SMD18's radii for Br and I and at least 2 Å for each metal. Elements past Kr have def2's scalar-relativistic core potentials, and there is no other relativity, no spin–orbit coupling and no counterpoise correction. The second continuum is C-PCM, with 1.2 times the van der Waals radii (1.32 Å for H, and at least 2.4 Å for metals) and no surface tensions. The values in a vacuum are on the same structures. There most ions with two or more negative charges don't bind their last electrons, which only the basis holds in. CCSD(T) is a composite estimate of its basis limit in a vacuum, with ωB97M-V's solvation energy added: Hartree–Fock in quadruple zeta, MP2's correlation extrapolated from triple and quadruple zeta (both by PySCF), and Psi4's DLPNO-CCSD(T) less its local MP2 in triple zeta, with its normal cut-offs, but for a tight one on pairs and looser ones on triples. The bases are jun-cc-pV(n+d)Z for H, B to F and Al to Cl, cc-pwCVnZ for the d block, and aug-cc-pwCVnZ less its highest diffuse shell for the heavier p block, with core potentials from Cu on. The d block's outer cores and the heavier p block's d shells are correlated, and other cores are frozen. On 14 small reactions of ours, the local approximation was 0.014 eV (0.6% of their mean size) from canonical CCSD(T) on average, and at most 0.04 eV (3%), and bound every complex a little too weakly.", "charges_and_bond_orders": "Charges, Wiberg's bond orders (both in intrinsic atomic orbitals) and frontier levels are ωB97M-V's in SMD. Atoms are numbered by their lines in that point's own structure, and angles are in degrees.", "free_energies": "A free energy adds to each method's energy the zero-point and thermal terms of a rigid rotor and harmonic oscillator, with Grimme's free-rotor entropy for soft modes, at 1 mol/L. Each state is the lowest arrangement that was found for it, with no symmetry number or entropy of conformers, so values are for one bond. Changes of conformer and of hydrogen bonds, the moves of protons away from an intermediate's centre or within the reactants' and products' complexes, and a metal's uptake of water are all taken to be fast.", "barriers_and_rates": "The barrier is the largest rise in free energy along the path, from the separate reactants, their complex, or any intermediate that is reached before that rise's top. B3LYP-D4, with estimated thermal terms, judges which minima off the path are so reached. But where such a minimum seemed deep enough to raise the barrier, and its way in lay within about 30 kJ/mol of that top, ωB97M-V at 25 °C settles it for all methods. Every method's barrier is along the path that is lowest by ωB97M-V, which needn't be its own lowest. Rates are Eyring's, with no tunnelling or recrossing. The continuum is that of pure water at 25 °C at every temperature, which is a rough stand-in for a hot or concentrated bath, and its own entropy is counted in the energy. Bringing molecules together costs a gas's entropy here, so a barrier from the separate reactants probably grows too fast with temperature, by roughly 15 kJ/mol in 100 K, and these rates give no reliable activation energy."}, "known_errors": "These calculations missed their check against measurements, in every method. On 31 measured rates of molecules in water, ωB97M-V's barriers are 13 kJ/mol (17%) off on average, which is over a hundredfold in rate. It orders 49 of 53 clearly different pairs of molecules' rates rightly, but its differences are about as far off as the measured ones are large. Against 19 etch rates of Si, Ge and their compounds, each taken as one site's barrier, it's 27 kJ/mol (30%) off, and orders only 16 of 21 clear pairs rightly, so it doesn't predict selectivities. Its 22 activation energies are 30 kJ/mol (51%) too low on average. No molecule tested an oxidation, fluoride's attack on Si, or any bond of Si or Ge but Si–O, and nothing tested HfO₂, ZrO₂, a low-k film or any III–V compound but AlN. For Si–N bonds, ωB97M-V's barriers are 38 kJ/mol (40%) too low on average against six etch rates of silicon nitride, and they wrongly make it faster than silica in dilute HF. In our own tests, three new searches in place of the one, with an earlier and less thorough way of following them up, moved 102 barriers by 4 kJ/mol (6%) on average, 13 of them by over 10, and by at most 26. Converging and vibrating the structures again in a triple-zeta basis on every atom moved 21 smaller cases' barriers by 1.2 kJ/mol (1.4%) on average, and by at most 4. The forces leave out the grid's response. Adding it, on a finer grid, moved 34 structures' free energies by 0.3 kJ/mol on average (0.4% of a typical barrier), and by at most 3.", "separate_reactants": {"about": "The zero of every level is the cluster alone at 1 mol/L, and the etchant together with its waters at 1 mol/L, each in the continuum.", "cluster": {"centre": "Si2", "centre's_charge": 1.85, "centre's_neighbours": [{"atoms": "Si2–N5", "group": "NH(Si), which leaves", "length_ang": 1.715, "bond_order": 0.76, "charge": -1.21, "hydrogen_bonds_accepted": 0}, {"atoms": "Si2–N1", "group": "NH₂", "length_ang": 1.704, "bond_order": 0.82, "charge": -1.06, "hydrogen_bonds_accepted": 0, "angle_from_the_leaving_atom": 121}, {"atoms": "Si2–N3", "group": "NH₂", "length_ang": 1.691, "bond_order": 0.86, "charge": -1.05, "hydrogen_bonds_accepted": 0, "angle_from_the_leaving_atom": 106}, {"atoms": "Si2–F4", "group": "F", "length_ang": 1.635, "bond_order": 0.59, "charge": -0.6, "hydrogen_bonds_accepted": 0, "angle_from_the_leaving_atom": 104}], "highest_filled_eV": -9.524, "lowest_empty_eV": 0.815}, "etchant_with_its_waters": {"molecules": "F⁻ + 2 H₂O", "highest_filled_eV": -10.877, "imaginary_modes_counted_as_real_per_cm": ["32i"]}}, "mechanism": "associative: the centre takes a new group, and the bond breaks afterwards", "lowest_path_found": [{"point": "the reactants' complex", "molecules": "Si₂H₈N₃F + F⁻ + 2 H₂O", "free_energy_at_25_C_kJ_per_mol": {"ωB97M-V": 24.4, "PBE0-D3(BJ)": 20.9, "r²SCAN-D4": 17.8, "LC-ωPBE-D3(BJ)": 28.1, "CCSD(T)": 26.0, "ωB97M-V in C-PCM": 28.2}, "energy_without_thermal_terms_by_ωB97M-V_kJ_per_mol": -42.0, "centre": "Si2", "centre's_charge": 1.85, "centre's_neighbours": [{"atoms": "Si2–N5", "group": "NH(Si), which leaves", "length_ang": 1.697, "bond_order": 0.82, "charge": -1.22, "hydrogen_bonds_accepted": 0}, {"atoms": "Si2–N1", "group": "NH₂", "length_ang": 1.712, "bond_order": 0.81, "charge": -1.03, "hydrogen_bonds_accepted": 1, "angle_from_the_leaving_atom": 113}, {"atoms": "Si2–N3", "group": "NH₂", "length_ang": 1.712, "bond_order": 0.81, "charge": -1.03, "hydrogen_bonds_accepted": 1, "angle_from_the_leaving_atom": 114}, {"atoms": "Si2–F4", "group": "F", "length_ang": 1.64, "bond_order": 0.59, "charge": -0.59, "hydrogen_bonds_accepted": 0, "angle_from_the_leaving_atom": 102}]}, {"point": "saddle 1", "what": "Between the two ends of its descents, Si2–O8 forms and H12 moves from O8 to F7.", "unstable_mode_per_cm": "138i", "that_mode_mostly_changes": ["Si2–O8"], "free_energy_at_25_C_kJ_per_mol": {"ωB97M-V": 71.4, "PBE0-D3(BJ)": 73.9, "r²SCAN-D4": 68.8, "LC-ωPBE-D3(BJ)": 77.4, "CCSD(T)": 78.5, "ωB97M-V in C-PCM": 62.6}, "energy_without_thermal_terms_by_ωB97M-V_kJ_per_mol": 2.0, "centre": "Si2", "centre's_charge": 1.82, "centre's_neighbours": [{"atoms": "Si2–N5", "group": "NH(Si), which leaves", "length_ang": 1.721, "bond_order": 0.77, "charge": -1.19, "hydrogen_bonds_accepted": 0}, {"atoms": "Si2–N1", "group": "NH₂", "length_ang": 1.752, "bond_order": 0.72, "charge": -1.01, "hydrogen_bonds_accepted": 1, "angle_from_the_leaving_atom": 112}, {"atoms": "Si2–N3", "group": "NH₂", "length_ang": 1.703, "bond_order": 0.85, "charge": -1.06, "hydrogen_bonds_accepted": 0, "angle_from_the_leaving_atom": 127}, {"atoms": "Si2–F4", "group": "F", "length_ang": 1.68, "bond_order": 0.53, "charge": -0.64, "hydrogen_bonds_accepted": 0, "angle_from_the_leaving_atom": 97}, {"atoms": "Si2–O8", "group": "OH₂", "length_ang": 2.359, "bond_order": 0.17, "charge": -0.77, "hydrogen_bonds_accepted": 0, "angle_from_the_leaving_atom": 79}], "other_changing_bonds": [{"atoms": "F7–H12", "length_ang": 1.432, "bond_order": 0.2}, {"atoms": "O8–H12", "length_ang": 1.032, "bond_order": 0.65}]}, {"point": "intermediate 1", "what": "an adduct", "molecules": "Si₂H₉N₃OF⁻ + HF + H₂O", "free_energy_at_25_C_kJ_per_mol": {"ωB97M-V": 38.0, "PBE0-D3(BJ)": 38.2, "r²SCAN-D4": 32.4, "LC-ωPBE-D3(BJ)": 40.2, "CCSD(T)": 40.3, "ωB97M-V in C-PCM": 30.8}, "energy_without_thermal_terms_by_ωB97M-V_kJ_per_mol": -24.2, "centre": "Si2", "centre's_charge": 1.79, "centre's_neighbours": [{"atoms": "Si2–N5", "group": "NH(Si), which leaves", "length_ang": 1.758, "bond_order": 0.7, "charge": -1.19, "hydrogen_bonds_accepted": 0}, {"atoms": "Si2–N1", "group": "NH₂", "length_ang": 1.769, "bond_order": 0.7, "charge": -1.01, "hydrogen_bonds_accepted": 1, "angle_from_the_leaving_atom": 116}, {"atoms": "Si2–N3", "group": "NH₂", "length_ang": 1.734, "bond_order": 0.79, "charge": -1.05, "hydrogen_bonds_accepted": 0, "angle_from_the_leaving_atom": 122}, {"atoms": "Si2–F4", "group": "F", "length_ang": 1.744, "bond_order": 0.46, "charge": -0.68, "hydrogen_bonds_accepted": 0, "angle_from_the_leaving_atom": 91}, {"atoms": "Si2–O8", "group": "OH", "length_ang": 1.846, "bond_order": 0.45, "charge": -0.82, "hydrogen_bonds_accepted": 1, "angle_from_the_leaving_atom": 89}]}, {"point": "saddle 2", "what": "Between the two ends of its descents, H18 moves from F7 to O9 and H21 moves from O9 to N3.", "unstable_mode_per_cm": "830i", "that_mode_mostly_changes": ["N3–H21", "O9–H21"], "free_energy_at_25_C_kJ_per_mol": {"ωB97M-V": 48.6, "PBE0-D3(BJ)": 43.5, "r²SCAN-D4": 33.7, "LC-ωPBE-D3(BJ)": 47.8, "CCSD(T)": 54.3, "ωB97M-V in C-PCM": 44.3}, "energy_without_thermal_terms_by_ωB97M-V_kJ_per_mol": -7.9, "centre": "Si2", "centre's_charge": 1.79, "centre's_neighbours": [{"atoms": "Si2–N5", "group": "NH(Si), which leaves", "length_ang": 1.749, "bond_order": 0.72, "charge": -1.19, "hydrogen_bonds_accepted": 0}, {"atoms": "Si2–N1", "group": "NH₂", "length_ang": 1.735, "bond_order": 0.8, "charge": -1.05, "hydrogen_bonds_accepted": 0, "angle_from_the_leaving_atom": 126}, {"atoms": "Si2–N3", "group": "NH₂", "length_ang": 1.815, "bond_order": 0.6, "charge": -0.92, "hydrogen_bonds_accepted": 1, "angle_from_the_leaving_atom": 116}, {"atoms": "Si2–F4", "group": "F", "length_ang": 1.788, "bond_order": 0.41, "charge": -0.67, "hydrogen_bonds_accepted": 0, "angle_from_the_leaving_atom": 87}, {"atoms": "Si2–O8", "group": "OH", "length_ang": 1.763, "bond_order": 0.57, "charge": -0.98, "hydrogen_bonds_accepted": 0, "angle_from_the_leaving_atom": 91}], "other_changing_bonds": [{"atoms": "N3–H21", "length_ang": 1.37, "bond_order": 0.37}, {"atoms": "F7–H18", "length_ang": 1.083, "bond_order": 0.46}, {"atoms": "O9–H18", "length_ang": 1.283, "bond_order": 0.37}, {"atoms": "O9–H21", "length_ang": 1.158, "bond_order": 0.49}]}, {"point": "intermediate 2", "what": "an adduct", "molecules": "Si₂H₁₀N₃OF + F⁻ + H₂O", "free_energy_at_25_C_kJ_per_mol": {"ωB97M-V": -10.3, "PBE0-D3(BJ)": -8.8, "r²SCAN-D4": -18.6, "LC-ωPBE-D3(BJ)": -7.0, "CCSD(T)": -8.4, "ωB97M-V in C-PCM": -7.4}, "energy_without_thermal_terms_by_ωB97M-V_kJ_per_mol": -93.7, "centre": "Si2", "centre's_charge": 1.81, "centre's_neighbours": [{"atoms": "Si2–N5", "group": "NH(Si), which leaves", "length_ang": 1.74, "bond_order": 0.74, "charge": -1.19, "hydrogen_bonds_accepted": 0}, {"atoms": "Si2–N1", "group": "NH₃", "length_ang": 2.035, "bond_order": 0.4, "charge": -0.78, "hydrogen_bonds_accepted": 0, "angle_from_the_leaving_atom": 89}, {"atoms": "Si2–N3", "group": "NH₂", "length_ang": 1.749, "bond_order": 0.74, "charge": -1.02, "hydrogen_bonds_accepted": 1, "angle_from_the_leaving_atom": 124}, {"atoms": "Si2–F4", "group": "F", "length_ang": 1.723, "bond_order": 0.47, "charge": -0.64, "hydrogen_bonds_accepted": 0, "angle_from_the_leaving_atom": 90}, {"atoms": "Si2–O8", "group": "OH", "length_ang": 1.669, "bond_order": 0.72, "charge": -0.96, "hydrogen_bonds_accepted": 0, "angle_from_the_leaving_atom": 119}]}, {"point": "saddle 3", "what": "Between the two ends of its descents, Si2–F7 forms.", "unstable_mode_per_cm": "144i", "that_mode_mostly_changes": ["Si2–F7"], "free_energy_at_25_C_kJ_per_mol": {"ωB97M-V": 52.9, "PBE0-D3(BJ)": 62.5, "r²SCAN-D4": 50.5, "LC-ωPBE-D3(BJ)": 60.1, "CCSD(T)": 61.0, "ωB97M-V in C-PCM": 56.5}, "energy_without_thermal_terms_by_ωB97M-V_kJ_per_mol": -20.2, "centre": "Si2", "centre's_charge": 1.8, "centre's_neighbours": [{"atoms": "Si2–N5", "group": "NH(Si), which leaves", "length_ang": 1.759, "bond_order": 0.67, "charge": -1.2, "hydrogen_bonds_accepted": 0}, {"atoms": "Si2–N1", "group": "NH₃", "length_ang": 2.022, "bond_order": 0.38, "charge": -0.76, "hydrogen_bonds_accepted": 0, "angle_from_the_leaving_atom": 95}, {"atoms": "Si2–N3", "group": "NH₂", "length_ang": 1.767, "bond_order": 0.73, "charge": -1.02, "hydrogen_bonds_accepted": 0, "angle_from_the_leaving_atom": 100}, {"atoms": "Si2–F4", "group": "F", "length_ang": 1.721, "bond_order": 0.5, "charge": -0.66, "hydrogen_bonds_accepted": 0, "angle_from_the_leaving_atom": 101}, {"atoms": "Si2–F7", "group": "F", "length_ang": 2.376, "bond_order": 0.17, "charge": -0.73, "hydrogen_bonds_accepted": 1, "angle_from_the_leaving_atom": 171}, {"atoms": "Si2–O8", "group": "OH", "length_ang": 1.719, "bond_order": 0.65, "charge": -0.95, "hydrogen_bonds_accepted": 0, "angle_from_the_leaving_atom": 98}]}, {"point": "intermediate 3", "what": "an adduct", "molecules": "Si₂H₁₀N₃OF₂⁻ + H₂O", "free_energy_at_25_C_kJ_per_mol": {"ωB97M-V": 13.6, "PBE0-D3(BJ)": 22.6, "r²SCAN-D4": 7.7, "LC-ωPBE-D3(BJ)": 21.9, "CCSD(T)": 17.1, "ωB97M-V in C-PCM": 16.7}, "energy_without_thermal_terms_by_ωB97M-V_kJ_per_mol": -60.3, "centre": "Si2", "centre's_charge": 1.82, "centre's_neighbours": [{"atoms": "Si2–N5", "group": "NH(Si), which leaves", "length_ang": 1.805, "bond_order": 0.61, "charge": -1.2, "hydrogen_bonds_accepted": 0}, {"atoms": "Si2–N1", "group": "NH₃", "length_ang": 2.049, "bond_order": 0.38, "charge": -0.75, "hydrogen_bonds_accepted": 0, "angle_from_the_leaving_atom": 90}, {"atoms": "Si2–N3", "group": "NH₂", "length_ang": 1.837, "bond_order": 0.61, "charge": -0.97, "hydrogen_bonds_accepted": 1, "angle_from_the_leaving_atom": 97}, {"atoms": "Si2–F4", "group": "F", "length_ang": 1.757, "bond_order": 0.44, "charge": -0.65, "hydrogen_bonds_accepted": 0, "angle_from_the_leaving_atom": 89}, {"atoms": "Si2–F7", "group": "F", "length_ang": 1.751, "bond_order": 0.47, "charge": -0.67, "hydrogen_bonds_accepted": 0, "angle_from_the_leaving_atom": 173}, {"atoms": "Si2–O8", "group": "OH", "length_ang": 1.768, "bond_order": 0.57, "charge": -0.98, "hydrogen_bonds_accepted": 0, "angle_from_the_leaving_atom": 91}]}, {"point": "saddle 4", "what": "Between the two ends of its descents, H14 moves from O9 to N5.", "unstable_mode_per_cm": "955i", "that_mode_mostly_changes": ["O9–H14", "N5–H14"], "free_energy_at_25_C_kJ_per_mol": {"ωB97M-V": 48.9, "PBE0-D3(BJ)": 52.4, "r²SCAN-D4": 35.8, "LC-ωPBE-D3(BJ)": 54.0, "CCSD(T)": 53.9, "ωB97M-V in C-PCM": 54.2}, "energy_without_thermal_terms_by_ωB97M-V_kJ_per_mol": -21.7, "note": "By ωB97M-V, with the thermal terms, it lies under a neighbouring minimum, and so is no barrier from that side.", "centre": "Si2", "centre's_charge": 1.81, "centre's_neighbours": [{"atoms": "Si2–N5", "group": "NH₂(Si), which leaves", "length_ang": 1.963, "bond_order": 0.47, "charge": -1.03, "hydrogen_bonds_accepted": 0}, {"atoms": "Si2–N1", "group": "NH₂", "length_ang": 1.803, "bond_order": 0.68, "charge": -1.06, "hydrogen_bonds_accepted": 0, "angle_from_the_leaving_atom": 95}, {"atoms": "Si2–N3", "group": "NH₃", "length_ang": 1.978, "bond_order": 0.43, "charge": -0.76, "hydrogen_bonds_accepted": 0, "angle_from_the_leaving_atom": 86}, {"atoms": "Si2–F4", "group": "F", "length_ang": 1.739, "bond_order": 0.45, "charge": -0.65, "hydrogen_bonds_accepted": 0, "angle_from_the_leaving_atom": 87}, {"atoms": "Si2–F7", "group": "F", "length_ang": 1.727, "bond_order": 0.47, "charge": -0.67, "hydrogen_bonds_accepted": 0, "angle_from_the_leaving_atom": 87}, {"atoms": "Si2–O8", "group": "OH", "length_ang": 1.762, "bond_order": 0.59, "charge": -0.98, "hydrogen_bonds_accepted": 0, "angle_from_the_leaving_atom": 170}], "other_changing_bonds": [{"atoms": "N5–H14", "length_ang": 1.236, "bond_order": 0.49}, {"atoms": "O9–H14", "length_ang": 1.291, "bond_order": 0.37}]}, {"point": "intermediate 4", "what": "an adduct", "molecules": "Si₂H₁₁N₃OF₂ + OH⁻", "free_energy_at_25_C_kJ_per_mol": {"ωB97M-V": 49.9, "PBE0-D3(BJ)": 57.2, "r²SCAN-D4": 42.9, "LC-ωPBE-D3(BJ)": 56.8, "CCSD(T)": 54.0, "ωB97M-V in C-PCM": 59.6}, "energy_without_thermal_terms_by_ωB97M-V_kJ_per_mol": -29.2, "centre": "Si2", "centre's_charge": 1.82, "centre's_neighbours": [{"atoms": "Si2–N5", "group": "NH₂(Si), which leaves", "length_ang": 2.043, "bond_order": 0.39, "charge": -0.96, "hydrogen_bonds_accepted": 0}, {"atoms": "Si2–N1", "group": "NH₂", "length_ang": 1.793, "bond_order": 0.69, "charge": -1.06, "hydrogen_bonds_accepted": 0, "angle_from_the_leaving_atom": 93}, {"atoms": "Si2–N3", "group": "NH₃", "length_ang": 1.952, "bond_order": 0.46, "charge": -0.78, "hydrogen_bonds_accepted": 0, "angle_from_the_leaving_atom": 85}, {"atoms": "Si2–F4", "group": "F", "length_ang": 1.731, "bond_order": 0.46, "charge": -0.65, "hydrogen_bonds_accepted": 0, "angle_from_the_leaving_atom": 86}, {"atoms": "Si2–F7", "group": "F", "length_ang": 1.721, "bond_order": 0.48, "charge": -0.67, "hydrogen_bonds_accepted": 0, "angle_from_the_leaving_atom": 85}, {"atoms": "Si2–O8", "group": "OH", "length_ang": 1.748, "bond_order": 0.6, "charge": -0.97, "hydrogen_bonds_accepted": 0, "angle_from_the_leaving_atom": 171}]}, {"point": "saddle 5", "what": "Between the two ends of its descents, Si2–N5 breaks and H21 moves from N3 to O9.", "unstable_mode_per_cm": "997i", "that_mode_mostly_changes": ["N3–H21", "O9–H21"], "free_energy_at_25_C_kJ_per_mol": {"ωB97M-V": 55.3, "PBE0-D3(BJ)": 60.2, "r²SCAN-D4": 43.8, "LC-ωPBE-D3(BJ)": 62.2, "CCSD(T)": 62.2, "ωB97M-V in C-PCM": 58.9}, "energy_without_thermal_terms_by_ωB97M-V_kJ_per_mol": -12.8, "centre": "Si2", "centre's_charge": 1.81, "centre's_neighbours": [{"atoms": "Si2–N5", "group": "NH₂(Si), which leaves", "length_ang": 2.149, "bond_order": 0.32, "charge": -0.95, "hydrogen_bonds_accepted": 0}, {"atoms": "Si2–N1", "group": "NH₂", "length_ang": 1.803, "bond_order": 0.69, "charge": -1.06, "hydrogen_bonds_accepted": 0, "angle_from_the_leaving_atom": 89}, {"atoms": "Si2–N3", "group": "NH₂", "length_ang": 1.874, "bond_order": 0.56, "charge": -0.89, "hydrogen_bonds_accepted": 1, "angle_from_the_leaving_atom": 85}, {"atoms": "Si2–F4", "group": "F", "length_ang": 1.739, "bond_order": 0.45, "charge": -0.66, "hydrogen_bonds_accepted": 0, "angle_from_the_leaving_atom": 85}, {"atoms": "Si2–F7", "group": "F", "length_ang": 1.729, "bond_order": 0.47, "charge": -0.67, "hydrogen_bonds_accepted": 0, "angle_from_the_leaving_atom": 84}, {"atoms": "Si2–O8", "group": "OH", "length_ang": 1.75, "bond_order": 0.6, "charge": -0.97, "hydrogen_bonds_accepted": 0, "angle_from_the_leaving_atom": 175}], "other_changing_bonds": [{"atoms": "N3–H21", "length_ang": 1.315, "bond_order": 0.43}, {"atoms": "O9–H21", "length_ang": 1.201, "bond_order": 0.45}]}, {"point": "the products' complex", "molecules": "SiH₅N₂OF₂⁻ + SiH₅N + H₂O", "free_energy_at_25_C_kJ_per_mol": {"ωB97M-V": -25.6, "PBE0-D3(BJ)": -17.3, "r²SCAN-D4": -30.1, "LC-ωPBE-D3(BJ)": -14.6, "CCSD(T)": -26.0, "ωB97M-V in C-PCM": -28.4}, "energy_without_thermal_terms_by_ωB97M-V_kJ_per_mol": -98.2, "centre": "Si2", "centre's_charge": 1.86, "centre's_neighbours": [{"atoms": "Si2–N5", "group": "NH₂(Si), which leaves", "length_ang": 3.846, "bond_order": 0, "charge": -1.02, "hydrogen_bonds_accepted": 1}, {"atoms": "Si2–N1", "group": "NH₂", "length_ang": 1.728, "bond_order": 0.79, "charge": -1.06, "hydrogen_bonds_accepted": 0}, {"atoms": "Si2–N3", "group": "NH₂", "length_ang": 1.759, "bond_order": 0.71, "charge": -1.02, "hydrogen_bonds_accepted": 1}, {"atoms": "Si2–F4", "group": "F", "length_ang": 1.733, "bond_order": 0.46, "charge": -0.66, "hydrogen_bonds_accepted": 0}, {"atoms": "Si2–F7", "group": "F", "length_ang": 1.751, "bond_order": 0.45, "charge": -0.68, "hydrogen_bonds_accepted": 0}, {"atoms": "Si2–O8", "group": "OH", "length_ang": 1.702, "bond_order": 0.65, "charge": -0.92, "hydrogen_bonds_accepted": 1}]}], "barrier": {"at_25_C_kJ_per_mol": {"ωB97M-V": 73.7, "PBE0-D3(BJ)": 74.7, "r²SCAN-D4": 77.4, "LC-ωPBE-D3(BJ)": 77.4, "CCSD(T)": 81.8, "ωB97M-V in C-PCM": 67.4}, "range_over_the_methods_kJ_per_mol": 14.4, "that_range_as_percent_of_ωB97M-V's_barrier": 20, "by_ωB97M-V_it_runs": "from intermediate 7, a side well that is reached more easily than that top, to saddle 1", "its_parts_by_ωB97M-V_kJ_per_mol": {"energy_in_a_vacuum": 103.3, "the_continuum": -26.0, "zero_point_energy": -3.9, "thermal_enthalpy": -0.5, "minus_T_times_entropy": 0.8}, "the_same_rise_by_the_structures'_B3LYP-D4_kJ_per_mol": 63.5}, "rates": [{"celsius": 25, "barrier_by_ωB97M-V_kJ_per_mol": 73.7, "log10_of_the_rate_per_second_with_1_mol_per_L_of_etchant": {"ωB97M-V": -0.1, "PBE0-D3(BJ)": -0.3, "r²SCAN-D4": -0.8, "LC-ωPBE-D3(BJ)": -0.8, "CCSD(T)": -1.5, "ωB97M-V in C-PCM": 1.0}, "log10_of_the_dilute_rate_constant_from_the_separate_reactants_by_ωB97M-V_L_per_mol_s": 0.3}, {"celsius": 80, "barrier_by_ωB97M-V_kJ_per_mol": 82.3, "log10_of_the_rate_per_second_with_1_mol_per_L_of_etchant": {"ωB97M-V": 0.7, "PBE0-D3(BJ)": 0.3, "r²SCAN-D4": 1.1, "LC-ωPBE-D3(BJ)": -0.2, "CCSD(T)": -0.3, "ωB97M-V in C-PCM": 2.0}}], "another_path": {"mechanism": "associative: the centre takes a new group, and the bond breaks afterwards", "points": ["the reactants' complex", "saddle 1", "intermediate 1", "saddle 2", "intermediate 2", "saddle 3", "intermediate 3", "saddle 4", "intermediate 4", {"point": "saddle 6", "what": "Between the two ends of its descents, H21 moves from N3 to O9.", "unstable_mode_per_cm": "999i", "that_mode_mostly_changes": ["N3–H21", "O9–H21"], "free_energy_at_25_C_kJ_per_mol": {"ωB97M-V": 55.9, "PBE0-D3(BJ)": 61.5, "r²SCAN-D4": 44.9, "LC-ωPBE-D3(BJ)": 63.0, "CCSD(T)": 62.5, "ωB97M-V in C-PCM": 58.8}, "energy_without_thermal_terms_by_ωB97M-V_kJ_per_mol": -11.0, "centre": "Si2", "centre's_charge": 1.81, "centre's_neighbours": [{"atoms": "Si2–N5", "group": "NH₂(Si), which leaves", "length_ang": 2.102, "bond_order": 0.34, "charge": -0.95, "hydrogen_bonds_accepted": 0}, {"atoms": "Si2–N1", "group": "NH₂", "length_ang": 1.806, "bond_order": 0.67, "charge": -1.06, "hydrogen_bonds_accepted": 0, "angle_from_the_leaving_atom": 87}, {"atoms": "Si2–N3", "group": "NH₂", "length_ang": 1.877, "bond_order": 0.55, "charge": -0.89, "hydrogen_bonds_accepted": 1, "angle_from_the_leaving_atom": 85}, {"atoms": "Si2–F4", "group": "F", "length_ang": 1.741, "bond_order": 0.45, "charge": -0.65, "hydrogen_bonds_accepted": 0, "angle_from_the_leaving_atom": 85}, {"atoms": "Si2–F7", "group": "F", "length_ang": 1.729, "bond_order": 0.47, "charge": -0.67, "hydrogen_bonds_accepted": 0, "angle_from_the_leaving_atom": 85}, {"atoms": "Si2–O8", "group": "OH", "length_ang": 1.76, "bond_order": 0.6, "charge": -0.97, "hydrogen_bonds_accepted": 0, "angle_from_the_leaving_atom": 175}], "other_changing_bonds": [{"atoms": "N3–H21", "length_ang": 1.316, "bond_order": 0.43}, {"atoms": "O9–H21", "length_ang": 1.201, "bond_order": 0.45}]}, {"point": "intermediate 5", "what": "an adduct", "molecules": "Si₂H₁₀N₃OF₂⁻ + H₂O", "free_energy_at_25_C_kJ_per_mol": {"ωB97M-V": 53.8, "PBE0-D3(BJ)": 65.0, "r²SCAN-D4": 50.3, "LC-ωPBE-D3(BJ)": 65.3, "CCSD(T)": 59.2, "ωB97M-V in C-PCM": 54.3}, "energy_without_thermal_terms_by_ωB97M-V_kJ_per_mol": -19.6, "centre": "Si2", "centre's_charge": 1.81, "centre's_neighbours": [{"atoms": "Si2–N5", "group": "NH₂(Si), which leaves", "length_ang": 2.161, "bond_order": 0.3, "charge": -0.94, "hydrogen_bonds_accepted": 0}, {"atoms": "Si2–N1", "group": "NH₂", "length_ang": 1.814, "bond_order": 0.67, "charge": -1.06, "hydrogen_bonds_accepted": 0, "angle_from_the_leaving_atom": 85}, {"atoms": "Si2–N3", "group": "NH₂", "length_ang": 1.839, "bond_order": 0.61, "charge": -0.97, "hydrogen_bonds_accepted": 1, "angle_from_the_leaving_atom": 86}, {"atoms": "Si2–F4", "group": "F", "length_ang": 1.743, "bond_order": 0.45, "charge": -0.66, "hydrogen_bonds_accepted": 0, "angle_from_the_leaving_atom": 85}, {"atoms": "Si2–F7", "group": "F", "length_ang": 1.734, "bond_order": 0.46, "charge": -0.67, "hydrogen_bonds_accepted": 0, "angle_from_the_leaving_atom": 84}, {"atoms": "Si2–O8", "group": "OH", "length_ang": 1.764, "bond_order": 0.59, "charge": -0.97, "hydrogen_bonds_accepted": 0, "angle_from_the_leaving_atom": 177}]}, {"point": "saddle 7", "what": "Between the two ends of its descents, Si2–N5 breaks.", "unstable_mode_per_cm": "104i", "that_mode_mostly_changes": ["Si2–N5"], "free_energy_at_25_C_kJ_per_mol": {"ωB97M-V": 54.3, "PBE0-D3(BJ)": 66.3, "r²SCAN-D4": 51.9, "LC-ωPBE-D3(BJ)": 67.3, "CCSD(T)": 60.4, "ωB97M-V in C-PCM": 54.0}, "energy_without_thermal_terms_by_ωB97M-V_kJ_per_mol": -17.9, "centre": "Si2", "centre's_charge": 1.83, "centre's_neighbours": [{"atoms": "Si2–N5", "group": "NH₂(Si), which leaves", "length_ang": 2.406, "bond_order": 0.19, "charge": -0.97, "hydrogen_bonds_accepted": 0}, {"atoms": "Si2–N1", "group": "NH₂", "length_ang": 1.821, "bond_order": 0.64, "charge": -0.97, "hydrogen_bonds_accepted": 1, "angle_from_the_leaving_atom": 84}, {"atoms": "Si2–N3", "group": "NH₂", "length_ang": 1.795, "bond_order": 0.69, "charge": -1.05, "hydrogen_bonds_accepted": 0, "angle_from_the_leaving_atom": 82}, {"atoms": "Si2–F4", "group": "F", "length_ang": 1.728, "bond_order": 0.47, "charge": -0.67, "hydrogen_bonds_accepted": 0, "angle_from_the_leaving_atom": 82}, {"atoms": "Si2–F7", "group": "F", "length_ang": 1.731, "bond_order": 0.46, "charge": -0.66, "hydrogen_bonds_accepted": 0, "angle_from_the_leaving_atom": 83}, {"atoms": "Si2–O8", "group": "OH", "length_ang": 1.743, "bond_order": 0.61, "charge": -0.96, "hydrogen_bonds_accepted": 0, "angle_from_the_leaving_atom": 178}]}, "the products' complex"], "barrier_at_25_C_kJ_per_mol": {"ωB97M-V": 73.7, "PBE0-D3(BJ)": 75.1, "r²SCAN-D4": 77.4, "LC-ωPBE-D3(BJ)": 77.4, "CCSD(T)": 81.8, "ωB97M-V in C-PCM": 67.4}}, "a_third_path": {"mechanism": "associative: the centre takes a new group, and the bond breaks afterwards", "points": ["the reactants' complex", {"point": "saddle 8", "what": "Between the two ends of its descents, Si2–O8 forms.", "unstable_mode_per_cm": "156i", "that_mode_mostly_changes": ["Si2–O8"], "free_energy_at_25_C_kJ_per_mol": {"ωB97M-V": 54.2, "PBE0-D3(BJ)": 59.0, "r²SCAN-D4": 51.3, "LC-ωPBE-D3(BJ)": 61.3, "CCSD(T)": 60.2, "ωB97M-V in C-PCM": 51.7}, "energy_without_thermal_terms_by_ωB97M-V_kJ_per_mol": -16.0, "centre": "Si2", "centre's_charge": 1.82, "centre's_neighbours": [{"atoms": "Si2–N5", "group": "NH(Si), which leaves", "length_ang": 1.728, "bond_order": 0.75, "charge": -1.2, "hydrogen_bonds_accepted": 0}, {"atoms": "Si2–N1", "group": "NH₂", "length_ang": 1.74, "bond_order": 0.75, "charge": -1.02, "hydrogen_bonds_accepted": 1, "angle_from_the_leaving_atom": 119}, {"atoms": "Si2–N3", "group": "NH₂", "length_ang": 1.709, "bond_order": 0.82, "charge": -1.06, "hydrogen_bonds_accepted": 0, "angle_from_the_leaving_atom": 121}, {"atoms": "Si2–F4", "group": "F", "length_ang": 1.67, "bond_order": 0.55, "charge": -0.63, "hydrogen_bonds_accepted": 0, "angle_from_the_leaving_atom": 98}, {"atoms": "Si2–O8", "group": "OH₂", "length_ang": 2.363, "bond_order": 0.17, "charge": -0.76, "hydrogen_bonds_accepted": 0, "angle_from_the_leaving_atom": 81}]}, {"point": "intermediate 6", "what": "an adduct", "molecules": "Si₂H₁₀N₃OF + F⁻ + H₂O", "free_energy_at_25_C_kJ_per_mol": {"ωB97M-V": 36.4, "PBE0-D3(BJ)": 38.3, "r²SCAN-D4": 29.0, "LC-ωPBE-D3(BJ)": 40.0, "CCSD(T)": 40.3, "ωB97M-V in C-PCM": 34.4}, "energy_without_thermal_terms_by_ωB97M-V_kJ_per_mol": -31.2, "centre": "Si2", "centre's_charge": 1.78, "centre's_neighbours": [{"atoms": "Si2–N5", "group": "NH(Si), which leaves", "length_ang": 1.743, "bond_order": 0.72, "charge": -1.19, "hydrogen_bonds_accepted": 0}, {"atoms": "Si2–N1", "group": "NH₂", "length_ang": 1.729, "bond_order": 0.8, "charge": -1.05, "hydrogen_bonds_accepted": 0, "angle_from_the_leaving_atom": 121}, {"atoms": "Si2–N3", "group": "NH₂", "length_ang": 1.76, "bond_order": 0.72, "charge": -1.02, "hydrogen_bonds_accepted": 1, "angle_from_the_leaving_atom": 117}, {"atoms": "Si2–F4", "group": "F", "length_ang": 1.73, "bond_order": 0.46, "charge": -0.65, "hydrogen_bonds_accepted": 0, "angle_from_the_leaving_atom": 91}, {"atoms": "Si2–O8", "group": "OH₂", "length_ang": 1.922, "bond_order": 0.39, "charge": -0.76, "hydrogen_bonds_accepted": 0, "angle_from_the_leaving_atom": 88}]}, {"point": "saddle 9", "what": "Between the two ends of its descents, H14 moves from O8 to N3.", "unstable_mode_per_cm": "560i", "that_mode_mostly_changes": ["O8–H14", "N3–H14"], "free_energy_at_25_C_kJ_per_mol": {"ωB97M-V": 71.7, "PBE0-D3(BJ)": 77.0, "r²SCAN-D4": 69.8, "LC-ωPBE-D3(BJ)": 80.9, "CCSD(T)": 71.9, "ωB97M-V in C-PCM": 68.0}, "energy_without_thermal_terms_by_ωB97M-V_kJ_per_mol": 4.0, "centre": "Si2", "centre's_charge": 1.78, "centre's_neighbours": [{"atoms": "Si2–N5", "group": "NH(Si), which leaves", "length_ang": 1.755, "bond_order": 0.71, "charge": -1.19, "hydrogen_bonds_accepted": 0}, {"atoms": "Si2–N1", "group": "NH₂", "length_ang": 1.773, "bond_order": 0.7, "charge": -1.0, "hydrogen_bonds_accepted": 1, "angle_from_the_leaving_atom": 120}, {"atoms": "Si2–N3", "group": "NH₂", "length_ang": 1.758, "bond_order": 0.73, "charge": -1.04, "hydrogen_bonds_accepted": 1, "angle_from_the_leaving_atom": 122}, {"atoms": "Si2–F4", "group": "F", "length_ang": 1.766, "bond_order": 0.44, "charge": -0.69, "hydrogen_bonds_accepted": 0, "angle_from_the_leaving_atom": 91}, {"atoms": "Si2–O8", "group": "OH", "length_ang": 1.794, "bond_order": 0.51, "charge": -0.94, "hydrogen_bonds_accepted": 1, "angle_from_the_leaving_atom": 92}], "other_changing_bonds": [{"atoms": "N3–H14", "length_ang": 2.082, "bond_order": 0.05}, {"atoms": "O8–H14", "length_ang": 2.014, "bond_order": 0.06}]}, "intermediate 2", "saddle 3", "intermediate 3", "saddle 4", "intermediate 4", "saddle 5", "the products' complex"], "barrier_at_25_C_kJ_per_mol": {"ωB97M-V": 74.0, "PBE0-D3(BJ)": 77.7, "r²SCAN-D4": 78.4, "LC-ωPBE-D3(BJ)": 80.9, "CCSD(T)": 75.2, "ωB97M-V in C-PCM": 72.8}}, "other_minima": [{"point": "intermediate 7", "what": "an adduct", "molecules": "Si₂H₈N₃F₂⁻ + 2 H₂O", "free_energy_at_25_C_kJ_per_mol": {"ωB97M-V": -2.3, "PBE0-D3(BJ)": -0.8, "r²SCAN-D4": -8.6, "LC-ωPBE-D3(BJ)": 5.2, "CCSD(T)": -3.3, "ωB97M-V in C-PCM": -4.8}, "energy_without_thermal_terms_by_ωB97M-V_kJ_per_mol": -75.3, "centre": "Si2", "centre's_charge": 1.84, "centre's_neighbours": [{"atoms": "Si2–N5", "group": "NH(Si), which leaves", "length_ang": 1.749, "bond_order": 0.72, "charge": -1.19, "hydrogen_bonds_accepted": 0}, {"atoms": "Si2–N1", "group": "NH₂", "length_ang": 1.76, "bond_order": 0.72, "charge": -1.01, "hydrogen_bonds_accepted": 1, "angle_from_the_leaving_atom": 121}, {"atoms": "Si2–N3", "group": "NH₂", "length_ang": 1.768, "bond_order": 0.71, "charge": -1.0, "hydrogen_bonds_accepted": 1, "angle_from_the_leaving_atom": 120}, {"atoms": "Si2–F4", "group": "F", "length_ang": 1.758, "bond_order": 0.43, "charge": -0.67, "hydrogen_bonds_accepted": 0, "angle_from_the_leaving_atom": 89}, {"atoms": "Si2–F7", "group": "F", "length_ang": 1.743, "bond_order": 0.46, "charge": -0.68, "hydrogen_bonds_accepted": 0, "angle_from_the_leaving_atom": 92}]}], "net_reaction": {"about": "That bond's reaction with the neutral reagent, between separate molecules in the continuum with no explicit water, each at 1 mol/L but for water, which is pure. Against eight measured equilibria, ωB97M-V's net reactions are 28 kJ/mol (109%) too favourable for the four in which HF replaces a borate's OH, and 6 (47%) off on average for the rest. Against the NBS tables (Wagman et al., J. Phys. Chem. Ref. Data 11, Suppl. 2, 1982), ωB97M-V in SMD hydrates a lone HF 14 kJ/mol (43%) too weakly, and a water 4 kJ/mol (16%) too strongly, which by itself makes the side with HF too high.", "smiles": "F + N[Si](N)(F)N[SiH3] >> N[SiH3] + N[Si](N)(F)F", "free_energy_at_25_C_kJ_per_mol": {"ωB97M-V": -77.1, "PBE0-D3(BJ)": -72.6, "r²SCAN-D4": -81.5, "LC-ωPBE-D3(BJ)": -72.2, "CCSD(T)": -76.4, "ωB97M-V in C-PCM": -78.3}, "energy_without_thermal_terms_by_ωB97M-V_kJ_per_mol": -70.9}, "other_saddles_or_held_points": {"about": "These are the structures' own B3LYP-D4 energies, with no thermal terms, above the reactants' complex. None is on the paths above.", "list": [{"between": ["an adduct", "an adduct"], "is_a_saddle": true, "energy_kJ_per_mol": 31.3, "changing_bonds_ang": ["O–H 1.30", "O–H 1.14"]}, {"between": ["the reactants' complex", "intermediate 7"], "is_a_saddle": true, "energy_kJ_per_mol": 36.2, "changing_bonds_ang": ["Si–F 2.35"]}, {"between": ["intermediate 3", "a side reaction's product"], "is_a_saddle": true, "energy_kJ_per_mol": 44.7, "changing_bonds_ang": ["N–Si 2.69", "N–H 1.23", "O–H 1.30"]}, {"between": ["intermediate 7", "an adduct"], "is_a_saddle": true, "energy_kJ_per_mol": 51.2, "changing_bonds_ang": ["N–H 1.20", "O–H 1.34"]}, {"between": ["intermediate 2", "an adduct"], "is_a_saddle": true, "energy_kJ_per_mol": 66.8, "changing_bonds_ang": ["N–H 1.07", "Si–F 2.53"]}, {"between": ["an adduct", "an adduct"], "is_a_saddle": true, "energy_kJ_per_mol": 71.7, "changing_bonds_ang": ["N–H 1.21", "O–H 1.32"]}, {"between": ["the products' complex", "an adduct"], "is_a_saddle": true, "energy_kJ_per_mol": 72.8, "changing_bonds_ang": ["Si–N 2.88"]}, {"between": ["the products' complex", "an adduct"], "is_a_saddle": true, "energy_kJ_per_mol": 77.8, "changing_bonds_ang": ["Si–N 2.54"]}, {"between": ["intermediate 7", "intermediate 3"], "is_a_saddle": true, "energy_kJ_per_mol": 98.4, "changing_bonds_ang": ["Si–O 2.58"]}]}, "starts_in_the_search": 9441, "series": ["Si–NHSiH₃, with NH₂ or F on the centre, in which what changes is the number of F groups on the centre", "Si(NH₂)₂F–NHSiH₃ with each etchant"], "structures_ang": {"the separate cluster": ["N 1.978 -0.869 -0.623", "Si 0.960 0.347 0.002", "N 0.680 -0.005 1.632", "F 1.819 1.703 -0.305", "N -0.572 0.676 -0.695", "Si -2.114 -0.007 -0.296", "H 1.685 -1.843 -0.571", "H 2.507 -0.700 -1.476", "H 1.382 -0.459 2.212", "H -0.009 0.494 2.191", "H -0.570 1.290 -1.511", "H -3.070 0.368 -1.366", "H -2.635 0.493 1.004", "H -2.042 -1.488 -0.196"], "the reactants' complex": ["N -0.065 0.443 2.054", "Si -0.548 0.963 0.497", "N 0.706 1.970 -0.093", "F -1.961 1.794 0.568", "N -0.934 -0.320 -0.545", "Si -2.426 -0.718 -1.319", "F 1.265 -2.016 -0.985", "O 1.726 -1.869 1.582", "O 2.642 0.163 -1.404", "H 0.400 1.112 2.669", "H -0.152 -0.978 -0.739", "H 1.204 2.561 0.574", "H 0.521 2.503 -0.943", "H 1.574 -1.977 0.602", "H -3.521 -0.980 -0.347", "H -2.202 -1.945 -2.124", "H -2.903 0.363 -2.221", "H 1.190 -1.078 1.806", "H -0.733 -0.106 2.596", "H 2.065 0.812 -0.945", "H 2.153 -0.698 -1.284"], "saddle 1": ["N -0.055 1.269 1.426", "Si -0.427 -0.416 1.120", "N 0.813 -1.507 1.534", "F -1.443 -0.769 2.411", "N -1.601 -0.614 -0.124", "Si -1.509 -0.519 -1.845", "F 2.743 -1.833 -0.677", "O 0.907 -0.202 -0.813", "O 1.414 2.569 -0.502", "H 0.841 2.175 0.225", "H 1.260 0.705 -0.895", "H 1.705 -0.856 -0.812", "H 0.649 -2.179 2.278", "H -2.532 -0.832 0.232", "H -1.083 0.796 -2.387", "H -2.925 -0.702 -2.293", "H -0.737 -1.596 -2.515", "H 0.508 1.401 2.269", "H -0.897 1.837 1.540", "H 0.798 3.049 -1.075", "H 1.570 -1.776 0.904"], "intermediate 1": ["N 0.829 1.638 0.941", "Si -0.093 0.128 0.942", "N 0.221 -1.143 2.079", "F -1.258 0.844 2.024", "N -1.316 -0.026 -0.311", "Si -1.214 -0.984 -1.732", "F 2.406 -2.626 0.011", "O 1.140 -0.629 -0.205", "O -0.226 2.887 -1.313", "H 0.203 2.493 -0.497", "H 1.539 -0.032 -0.853", "H 1.851 -1.741 -0.085", "H 0.721 -1.988 1.821", "H -2.250 0.292 -0.058", "H -0.261 -0.461 -2.749", "H -2.564 -0.975 -2.368", "H -0.859 -2.412 -1.503", "H 1.838 1.559 0.822", "H 0.640 2.264 1.723", "H -0.906 2.228 -1.520", "H -0.440 -1.316 2.831"], "saddle 2": ["N 0.083 -2.475 1.335", "Si 0.200 -0.992 0.441", "N -0.085 -1.061 -1.350", "F -1.573 -0.812 0.591", "N 0.331 0.613 1.124", "Si -0.958 1.673 1.515", "F 1.636 2.509 -2.012", "O 1.951 -1.085 0.259", "O -0.354 1.264 -2.306", "H 0.901 -2.903 1.757", "H 2.259 -1.933 -0.089", "H 0.673 -1.501 -1.874", "H -0.951 -1.543 -1.598", "H 1.272 0.986 1.226", "H -1.857 1.189 2.599", "H -1.831 2.036 0.362", "H -0.352 2.946 2.002", "H 0.720 1.944 -2.133", "H -0.776 -2.747 1.802", "H -1.060 1.688 -1.794", "H -0.230 0.204 -1.858"], "intermediate 2": ["N 0.523 -1.530 -0.361", "Si -0.124 0.377 -0.068", "N 0.401 0.231 1.595", "F -0.683 1.988 0.181", "N -1.706 -0.092 -0.620", "Si -3.102 0.918 -0.673", "F 3.091 -0.671 -1.053", "O 1.014 0.888 -1.177", "O 3.292 0.205 1.415", "H 1.555 -1.520 -0.446", "H -1.862 -1.054 -0.912", "H 0.337 -0.675 2.055", "H 0.059 0.949 2.231", "H 3.322 -0.136 0.481", "H -3.502 1.457 0.654", "H -2.976 2.077 -1.597", "H -4.227 0.078 -1.169", "H 1.835 0.325 -1.233", "H 0.175 -1.912 -1.245", "H 0.259 -2.197 0.369", "H 2.320 0.294 1.572"], "saddle 3": ["N 0.482 -1.393 -0.353", "Si 0.098 0.572 -0.641", "N -0.101 0.691 1.110", "F 0.211 2.286 -0.742", "N -1.573 0.317 -1.130", "Si -2.900 0.231 -0.058", "F 2.439 0.631 -0.240", "O 0.825 0.379 -2.187", "O 3.184 -0.630 1.841", "H 1.471 -1.533 -0.129", "H -1.773 0.219 -2.123", "H 0.291 -0.028 1.712", "H 0.121 1.599 1.511", "H 2.872 -0.113 1.033", "H -2.824 -0.883 0.930", "H -3.162 1.471 0.726", "H -4.125 -0.014 -0.878", "H 1.781 0.475 -2.053", "H 0.285 -1.917 -1.208", "H -0.067 -1.821 0.397", "H 2.465 -0.540 2.482"], "intermediate 3": ["N -1.946 -1.126 0.461", "Si -0.576 0.396 0.395", "N 0.684 1.720 0.576", "F 0.521 -0.845 0.980", "N -0.149 -0.079 -1.293", "Si 0.925 -1.306 -1.774", "F -1.065 0.652 2.056", "O -1.903 1.414 -0.179", "O 3.011 0.676 1.374", "H -2.535 -1.109 -0.373", "H -0.622 0.428 -2.037", "H 2.123 1.104 1.063", "H 0.400 2.437 1.246", "H 2.769 -0.260 1.437", "H 0.549 -2.681 -1.323", "H 0.954 -1.354 -3.268", "H 2.341 -1.123 -1.337", "H -2.255 1.956 0.539", "H -1.494 -2.043 0.496", "H -2.562 -1.061 1.274", "H 0.828 2.205 -0.310"], "saddle 4": ["N -1.981 1.340 0.153", "Si -0.818 0.229 -0.664", "N 0.431 -0.995 -1.587", "F -1.426 -1.162 0.184", "N 0.553 0.359 0.734", "Si 0.357 -0.599 2.191", "F 0.013 1.519 -1.456", "O -1.856 -0.073 -2.056", "O 2.823 -0.177 -0.232", "H -2.285 1.027 1.074", "H 0.603 1.352 0.983", "H 0.216 -1.974 -1.384", "H 0.360 -0.879 -2.599", "H 1.682 0.137 0.283", "H 0.611 -2.026 1.894", "H 1.384 -0.157 3.177", "H -0.963 -0.435 2.846", "H -2.683 0.403 -1.901", "H -1.641 2.295 0.260", "H 3.203 0.638 -0.589", "H 1.416 -0.822 -1.313"], "intermediate 4": ["N -2.010 1.297 0.172", "Si -0.850 0.235 -0.688", "N 0.461 -0.911 -1.570", "F -1.383 -1.168 0.174", "N 0.554 0.416 0.785", "Si 0.355 -0.582 2.239", "F -0.039 1.564 -1.421", "O -1.865 -0.083 -2.074", "O 2.898 -0.367 -0.373", "H -2.341 0.948 1.070", "H 0.558 1.410 1.033", "H 0.236 -1.900 -1.443", "H 0.451 -0.736 -2.577", "H 1.524 0.224 0.379", "H 0.625 -1.994 1.898", "H 1.363 -0.143 3.241", "H -0.986 -0.401 2.831", "H -2.709 0.367 -1.936", "H -1.702 2.258 0.309", "H 3.411 0.324 -0.817", "H 1.450 -0.758 -1.232"], "saddle 5": ["N -2.016 1.292 0.109", "Si -0.842 0.213 -0.731", "N 0.495 -0.882 -1.458", "F -1.413 -1.149 0.187", "N 0.534 0.486 0.897", "Si 0.356 -0.605 2.280", "F -0.028 1.573 -1.422", "O -1.859 -0.093 -2.122", "O 2.830 -0.460 -0.622", "H -2.343 0.955 1.013", "H 0.427 1.465 1.176", "H 0.273 -1.869 -1.310", "H 0.513 -0.757 -2.472", "H 1.485 0.398 0.497", "H 0.656 -1.985 1.848", "H 1.340 -0.227 3.331", "H -0.997 -0.477 2.859", "H -2.688 0.387 -1.994", "H -1.703 2.254 0.235", "H 3.249 0.151 -1.245", "H 1.730 -0.672 -1.056"], "the products' complex": ["N -1.573 1.701 2.201", "Si -0.302 1.133 1.178", "N 0.876 -0.079 1.666", "F -1.330 -0.107 0.540", "N 0.199 -0.652 -2.192", "Si -0.728 -2.069 -1.828", "F 0.760 2.393 1.771", "O -0.137 1.732 -0.406", "O 2.555 -0.678 -0.527", "H -2.528 1.372 2.103", "H 0.308 -0.425 -3.181", "H 2.012 -0.443 0.275", "H 1.500 0.185 2.426", "H -0.011 0.203 -1.661", "H -2.204 -1.879 -1.791", "H -0.430 -3.053 -2.903", "H -0.308 -2.649 -0.531", "H 0.476 2.479 -0.454", "H -1.510 2.581 2.702", "H 1.867 -0.736 -1.231", "H 0.507 -1.012 1.842"], "saddle 6": ["N -1.895 1.354 0.214", "Si -0.774 0.244 -0.664", "N 0.541 -0.878 -1.397", "F -1.386 -1.110 0.242", "N 0.564 0.483 0.939", "Si 0.367 -0.613 2.318", "F 0.064 1.591 -1.352", "O -1.783 -0.049 -2.076", "O 2.875 -0.500 -0.537", "H -2.123 2.206 -0.298", "H 0.424 1.457 1.220", "H 0.297 -1.860 -1.254", "H 0.565 -0.751 -2.410", "H 1.525 0.409 0.563", "H 0.658 -1.995 1.885", "H 1.358 -0.243 3.365", "H -0.982 -0.475 2.900", "H -2.621 0.425 -1.999", "H -2.774 0.921 0.496", "H 3.324 0.075 -1.173", "H 1.777 -0.692 -0.983"], "intermediate 5": ["N -1.972 1.364 0.179", "Si -0.838 0.255 -0.700", "N 0.487 -0.832 -1.370", "F -1.426 -1.079 0.255", "N 0.505 0.594 0.959", "Si 0.482 -0.614 2.250", "F -0.033 1.626 -1.393", "O -1.875 -0.058 -2.092", "O 2.959 -0.687 -0.376", "H -2.214 2.203 -0.347", "H 0.201 1.511 1.295", "H 0.193 -1.810 -1.345", "H 0.634 -0.620 -2.359", "H 1.448 0.703 0.574", "H 0.785 -1.950 1.700", "H 1.533 -0.287 3.253", "H -0.826 -0.574 2.935", "H -2.709 0.424 -2.011", "H -2.844 0.917 0.461", "H 3.504 -0.327 -1.090", "H 2.008 -0.757 -0.777"], "saddle 7": ["N -1.183 0.999 0.724", "Si -0.322 -0.568 1.071", "N 0.637 -2.083 0.988", "F -1.673 -1.409 0.397", "N 0.313 -0.417 -1.245", "Si 1.735 0.546 -1.555", "F 1.144 0.320 1.314", "O -0.825 -0.629 2.739", "O -1.767 1.864 -1.754", "H -0.739 1.773 1.220", "H -0.493 -1.425 3.175", "H 0.105 -2.932 1.172", "H 1.469 -2.091 1.576", "H 0.439 -1.416 -1.412", "H 2.036 0.655 -3.012", "H 1.527 1.922 -1.052", "H 2.903 -0.094 -0.911", "H -0.519 -0.098 -1.744", "H -2.138 0.952 1.084", "H -1.501 1.547 -0.815", "H -1.150 2.581 -1.960"], "saddle 8": ["N -0.966 0.378 1.609", "Si -0.986 0.467 -0.128", "N 0.014 1.680 -0.798", "F -2.452 1.239 -0.329", "N -1.358 -0.964 -1.023", "Si -0.380 -2.192 -1.734", "F 2.796 1.107 0.364", "O 1.076 -0.663 0.109", "O 1.350 1.893 2.443", "H -0.685 -0.507 2.027", "H -2.347 -1.032 -1.266", "H 1.030 1.655 -0.746", "H 1.950 1.654 1.690", "H 1.832 0.019 0.222", "H 0.721 -1.672 -2.584", "H -1.292 -2.969 -2.622", "H 0.199 -3.165 -0.772", "H 1.146 -1.262 0.867", "H -1.834 0.681 2.053", "H -0.324 2.221 -1.590", "H 0.508 1.430 2.210"], "intermediate 6": ["N -0.667 0.530 2.425", "Si -0.258 0.442 0.748", "N 0.978 1.466 0.029", "F -1.503 1.564 0.318", "N -0.971 -0.770 -0.283", "Si -2.304 -0.547 -1.343", "F 2.272 -1.952 -0.542", "O 1.093 -0.850 1.195", "O 1.854 0.068 -2.286", "H -1.236 1.297 2.770", "H -0.537 -1.689 -0.316", "H 1.907 1.441 0.449", "H 0.709 2.439 -0.113", "H 1.654 -1.364 0.383", "H -3.588 -0.244 -0.653", "H -2.498 -1.824 -2.085", "H -2.098 0.524 -2.356", "H 1.740 -0.559 1.855", "H -0.097 0.120 3.158", "H 1.488 0.655 -1.574", "H 2.062 -0.749 -1.777"], "saddle 9": ["N -0.646 0.193 1.619", "Si -0.522 0.229 -0.149", "N 0.423 1.511 -0.892", "F -1.945 1.274 -0.160", "N -1.370 -0.967 -1.114", "Si -0.698 -2.374 -1.826", "F 2.798 1.225 0.791", "O 0.990 -0.737 -0.141", "O 0.753 2.319 2.742", "H -0.216 -0.597 2.098", "H -2.336 -0.754 -1.355", "H 1.098 1.236 -1.603", "H 1.612 2.275 2.293", "H 2.015 0.935 0.320", "H 0.401 -2.118 -2.800", "H -1.787 -3.057 -2.583", "H -0.172 -3.362 -0.844", "H 1.018 -1.469 0.489", "H -1.585 0.328 1.992", "H -0.070 2.345 -1.201", "H 0.237 1.565 2.325"], "intermediate 7": ["N -0.851 -0.674 -1.337", "Si 0.431 -0.321 -0.185", "N 0.626 1.332 0.411", "F -0.687 -0.642 1.133", "N 1.473 -1.593 0.412", "Si 1.217 -2.575 1.796", "F 1.519 0.029 -1.501", "O -1.056 3.340 -0.449", "O -2.451 1.519 -2.063", "H -0.537 -0.982 -2.256", "H -1.571 -1.313 -1.002", "H -0.463 2.587 -0.134", "H 0.489 1.431 1.416", "H 2.327 -1.763 -0.114", "H -0.010 -3.417 1.731", "H 1.148 -1.820 3.077", "H 2.376 -3.507 1.904", "H -1.549 3.615 0.339", "H 1.517 1.763 0.164", "H -2.065 2.252 -1.536", "H -1.883 0.740 -1.805"]}, "run_times": ["search by a learned potential (OrbMol-v2) plus a model of solvation, 2 runs (14 to 21 atoms): 185 to 1,384 s each on 16 vCPUs (AMD EPYC).", "convergence of saddles, with the descents to their ends, by B3LYP-D4 in C-PCM water, in PySCF, 22 runs (21 atoms): 63 to 667 s each on 8 vCPUs (AMD EPYC, Intel Xeon).", "relaxation of the lowest candidates by B3LYP-D4 in C-PCM water, in PySCF, 9 runs (21 atoms): 121 to 448 s each on 8 vCPUs (AMD EPYC, Intel Xeon).", "vibrations by B3LYP-D4 in C-PCM water, in PySCF, 19 runs (14 to 21 atoms): 147 to 442 s each on 16 vCPUs (AMD EPYC, Intel Xeon).", "def2-TZVPD single points in PySCF, in four functionals in SMD water, and in ωB97M-V also in C-PCM and a vacuum, 28 runs (2 to 21 atoms): 11 to 679 s each on 4 vCPUs (AMD EPYC, Intel Xeon).", "relaxation of the lowest candidates by B3LYP-D4 in C-PCM water, in PySCF, 5 runs (2 to 14 atoms): 12 to 169 s each on 4 vCPUs (AMD EPYC, Intel Xeon).", "search by a learned potential (OrbMol-v2) plus a model of solvation, 4 runs (2 to 9 atoms): 11 to 398 s each on 4 vCPUs (AMD EPYC).", "vibrations by B3LYP-D4 in C-PCM water, in PySCF, 4 runs (2 to 9 atoms): 7 to 103 s each on 4 vCPUs (AMD EPYC)."]}